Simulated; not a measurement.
{"what": "Modifying a surface, as before an etch: added HF, on GaN(0001), with NH₂ on three in four of the top Ga atoms and NH₃ on the rest", "coverage": "2 HF molecules in the cell, which is 1.9 per nm², or 1/6 for each (1×1) cell of the unreconstructed face", "series": "The coverage changes, through 1, 2, 4, 6 and 8 in the cell.", "method": "Plane-wave PAW DFT in our DFT code, with a smooth cutoff centred on 570 eV, a Γ-centred 2×2 mesh, a dipole correction, and Gaussian smearing of 0.02 eV, extrapolated to zero. Slabs and gases were relaxed in r²SCAN+rVV10. RPBE, rev-vdW-DF2 and HSE06 are single points on the r²SCAN+rVV10 structures and lattice, and of those only rev-vdW-DF2 has dispersion. The cell keeps the untreated lattice, so a modified layer can be strained. Energies have no zero-point, thermal or spin–orbit terms, and none is a barrier. Each slab's energy had a search for lower electronic states, spin-polarised ones included (a lighter one in HSE06). Each gas is the lowest of a few shapes, in each functional's own lowest spin, which needn't be the measured ground state.", "starting_surface": "Ga₄₈H₃₆N₆₀, over 104.9 Å². The slab was cut from the bulk crystal, with 4 bilayers, and H on three in four of the back's N atoms, which fills its bands. The lowest 2 bilayers and those H are held. The best arrangements from annealing with the learned potential PET-MAD-S were at most 0.01 eV lower in DFT. The slab is undoped, so the field of the crystal's spontaneous polarisation isn't screened by carriers.", "search": "Basin hopping with short anneals, on the learned potentials PET-MAD-XS and PET-MAD-S (1.6), which have no spin, tried 3,849 structures, with the added atoms on the surface, in its bonds and beneath it. The lowest structures on like materials, at a lower coverage (repeated at other sites), at a neighbouring coverage (after a further search) and with other added elements were also tried here, first on a learned potential. The structure shown was missed by this coverage's own search, and found by a further search from a neighbouring coverage's lowest. The surface's own atoms could move, but none was added or lost. A structure didn't count if a molecule had come off (but for a hydride that hydrogen bonds hold), if two like added atoms had bonded, if one lay among the held atoms, or if it stood over 6 Å above the starting top. DFT calculated 20 of them and relaxed 16, with PET-MAD-S choosing the optimiser's steps. The lowest in this cell needn't be the real surface's form, nor one that it can reach.", "known_errors": "This surface's values haven't been checked against measurements. On elemental metals, r²SCAN+rVV10 overbound 14 measured adatoms by a mean 12% of their bonds (0.41 eV), and RPBE erred by 5%. Against nine measured enthalpies of reactions among main-group gases, the bare electronic energies were off by a mean 2% (0.16 eV) in r²SCAN+rVV10, 8% in RPBE, 5% in rev-vdW-DF2 and 2% in HSE06. Against four of tungsten's fluorides, which also lack spin–orbit coupling, r²SCAN+rVV10 overbound by a mean 7% (0.9 eV). Removal energies haven't been checked against measurements, and aren't etch rates. They can jump by several eV between coverages, with how well the hole heals. Of about 1,600 whose remaining atoms another calculation also reached, a fifth were over 10% lower with the rest in its lowest known form. RPBE's removal energies can be far below the others'. In one test each on Si, TiN and HfO₂, relaxing the slabs in RPBE at its own volume raised them by 1, 5 and 19% (up to 0.65 eV), which closed under a fifth of that difference. A second search, twice as hard and from another seed, ended over 0.05 eV a cell above or below the first in 3 of 78 plain overlayers, and in 33 of 76 rebuilt layers. Those 33 differed by a median 3% of the mean reaction energy (0.04 eV), and four by over 10%. On the same structures and one k-point, VASP differed from our DFT code by a mean 0.7% in both 173 reaction energies (0.01 eV) and 100 removal energies (0.03 eV).", "lowest_structure_in_r²SCAN+rVV10": "The added atoms lie on the surface, and break none of its back bonds. Still whole: 0 of the 2 HF. Formed, and still on the surface: 2 NH₃.", "reaction_energies_eV (negative is downhill)": [{"reaction": "HF(g) → HF(surface, split or whole)", "mean_from_the_starting_surface": {"r²SCAN+rVV10": -1.56, "RPBE": -1.47, "rev-vdW-DF2": -1.47, "HSE06": -1.45}, "methods_on_its_sign": "they agree", "mean_from_1_to_2_in_the_cell": {"r²SCAN+rVV10": -1.49, "RPBE": -1.39, "rev-vdW-DF2": -1.39, "HSE06": -1.38}}], "taking_off_an_atom": {"about": "The energy to take one atom of the surface into the gas, alone or with ligands from within 5 Å. PET-MAD-S ranked up to 12 unlike atoms that have enough within that reach, mostly with only their own and the nearest others, and DFT relaxed what the easiest of those left behind. That had no further search, so each value is an upper bound on its reaction's energy in this cell. A lone atom was taken from a modified site. Bonds and moves are net changes, since a like atom can drop into the hole. Only these products were tried.", "from_this_surface": [{"leaves_as": "NH₃(g)", "its_unpaired_electrons_in_r²SCAN+rVV10": 0, "energy_eV": {"r²SCAN+rVV10": 0.35, "RPBE": 0.03, "rev-vdW-DF2": 0.3, "HSE06": 0.17}, "methods_on_the_sign": "too near zero to tell", "its_ligands": "It had 3 of its 3 ligands already.", "atoms_tried": 12, "largest_move_of_the_rest_Å": 0.51}]}, "the_modified_layer": {"about": "All in r²SCAN+rVV10, as means over each group. For the surface's own atoms, two numbers are the values before and after the modification. Bonds are judged by distance. A back bond joins two of the starting surface's atoms, other than H and terminal groups, and counts as broken once it's 25% longer or another atom has gone into it. ICOHP (more negative for a stronger covalent bond, and not a bond energy) and the bond order ICOBI come from our DFT code's own, still provisional projection, and compare only between bonds of the same elements. Bader's charges are left out where their basins are in doubt. Löwdin's depend on the projection, and show only trends.", "added_atoms": [{"atoms": "2 F, bonded to 1 Ga", "height_over_those_Å": 1.83, "Bader_charge_e": -0.79, "Löwdin_charge_e": -0.54, "F–Ga": {"length_Å": 1.835, "ICOHP_eV": -6.07, "ICOBI": 0.53}}, {"atoms": "2 H, bonded to 1 N", "height_over_those_Å": 0.37, "Bader_charge_e": 0.35, "Löwdin_charge_e": 0.32, "H–N": {"length_Å": 1.014, "ICOHP_eV": -8.8, "ICOBI": 0.9}}], "lowest_and_highest_added_atom_over_the_starting_top_Å": [-0.72, 2.55], "mean_distance_to_the_nearest_like_added_atom_Å": {"F": 3.18, "H": 4.21}, "the_surface's_atoms": [{"atoms": "2 Ga, bonded to 1 F of the added atoms", "rise_Å": -0.11, "Bader_charge_e": [1.68, 1.77], "change_of_Löwdin_charge_e": 0.12, "back_bonds_an_atom": {"before": 3.0, "kept": 3.0}, "kept_back_bonds": {"to": "N", "length_Å": [1.949, 1.921], "ICOHP_eV": [-5.64, -5.95], "ICOBI": [0.663, 0.689]}}, {"atoms": "2 lifted N, bonded to 1 H of the added atoms", "rise_Å": 2.44, "Bader_charge_e": [-1.3, -1.11], "change_of_Löwdin_charge_e": 0.05}], "broken_back_bonds_in_the_cell": 0, "held_by_hydrogen_bonds_alone": {"NH₃": 2}}, "levels_eV": {"about": "The edges are the highest filled and lowest empty levels on the mesh, from the vacuum over the top face. The whole slab's are often states of its untreated back, so the upper half's take only levels with a third or more of their weight above about the starting slab's middle, and can jump by 1 eV or more as a level crosses that share. They are a thin slab's, which may be surface states, and aren't the bulk's ionisation energy or electron affinity.", "edges": {"r²SCAN+rVV10": {"before": {"whole_slab": [-5.29, -2.61], "upper_half": [-5.29, -1.78]}, "after": {"whole_slab": [-5.4, -2.73], "upper_half": [-5.4, -1.88]}}, "HSE06": {"before": {"whole_slab": [-5.84, -2.39], "upper_half": [-5.84, -1.61]}, "after": {"whole_slab": [-5.97, -2.53], "upper_half": [-5.97, -1.72]}}}, "rise_of_the_vacuum_level_over_the_held_atoms'_potential": {"r²SCAN+rVV10": 0.11, "RPBE": 0.11, "rev-vdW-DF2": 0.1, "HSE06": 0.14}}, "other_structures": {"others_that_r²SCAN+rVV10_relaxed_to_within_0.01_to_0.2_eV_a_cell": 3, "some_with_other_sites_or_bonds (which needn't be the next lowest)": [{"r²SCAN+rVV10_energy_above_this_one_eV_a_cell": 0.51, "added_atoms": "2 H bonded to 1 N; 1 F bonded to 1 Ga; 1 F held by hydrogen bonds alone. Broken bonds of the surface's own: 0."}, {"r²SCAN+rVV10_energy_above_this_one_eV_a_cell": 0.99, "added_atoms": "2 F bonded to 1 Ga; 2 H bonded to 1 N. Broken bonds of the surface's own: 3."}]}, "structure": {"about": "Relaxed in r²SCAN+rVV10, in Cartesian Å, and without its 81 deepest atoms.", "cell": [[11.006, 0.0, 0.0], [-5.503, 9.531, 0.0], [0.0, 0.0, 31.0]], "added": ["H -1.31 3.06 16.38", "H 2.70 1.88 15.85", "F -3.70 9.43 13.13", "F 10.04 1.46 13.11"], "others": ["H 2.27 0.52 16.64", "N 1.97 1.18 15.93", "H 0.14 2.47 15.89", "N -0.73 2.88 15.56", "H 1.95 0.69 15.04", "H -1.17 2.14 15.03", "H -0.85 4.09 13.93", "H -0.32 7.57 13.81", "H 1.56 3.85 13.79", "H 1.15 9.40 13.78", "H 2.41 5.83 13.75", "H 7.92 2.56 13.71", "H 6.54 5.98 13.70", "H -1.80 8.25 13.70", "H 3.77 4.40 13.68", "H 7.47 4.10 13.67", "H -3.49 7.26 13.66", "H 5.37 4.32 13.66", "H 8.11 0.63 13.66", "H 5.35 8.48 13.64", "H 1.79 7.31 13.62", "H 1.25 2.29 13.60", "H 5.40 2.17 13.59", "H 4.61 6.95 13.59", "H 4.61 0.66 13.59", "H -1.76 5.45 13.58", "H 3.69 2.11 13.57", "H 3.67 8.37 13.56", "H -0.06 5.49 13.54", "N 7.22 3.18 13.33", "N -0.91 4.92 13.32", "N -3.59 6.31 13.32", "N 4.59 4.88 13.32", "N 1.90 3.02 13.31", "N 1.66 6.35 13.31", "N -0.87 8.26 13.30", "N 2.04 9.40 13.30", "N 4.57 1.65 13.28", "N 4.57 7.94 13.28", "Ga 7.33 3.18 11.42", "Ga -0.91 7.96 11.42", "Ga 1.83 3.18 11.41", "Ga -3.66 6.34 11.41", "Ga 1.84 9.52 11.41", "Ga 4.59 4.77 11.41", "Ga 1.82 6.36 11.41", "Ga -0.91 4.76 11.35", "Ga 4.59 1.61 11.30", "Ga -3.67 9.52 11.29", "Ga 4.58 7.94 11.29", "Ga 10.09 1.58 11.28", "N -1.83 6.37 10.75", "N 6.42 4.77 10.75", "N 0.91 7.94 10.74", "N 9.17 3.18 10.74", "N 0.92 4.76 10.74", "N 6.43 1.58 10.74", "N 0.92 1.59 10.73", "N 3.66 6.35 10.73", "N 3.66 0.01 10.72", "N 3.66 3.19 10.72", "N 6.42 7.93 10.72", "N 3.67 9.52 10.70"]}, "beyond_DFT": {"method": "The RPA is exact exchange and the random-phase approximation's correlation on PBEsol's orbitals, in our DFT code, as single points without spin on the r²SCAN+rVV10 structures, and rSE adds renormalised single excitations. The slabs have one shifted k-point, or 2×2 where that needed a large correction, and 10 Å or more of vacuum, and the response a cutoff of 200 eV, with our DFT code's own corrections for the mesh and that cutoff. A 2×2 mesh moved three such energies by at most 2%, and six with large corrections by 1 to 22% (about 0.02 eV at most). 400 eV moved three on Si(100) by about 1%. These values haven't been checked against measurements.", "k_mesh": "1×1", "reaction": "HF(g) → HF(surface, split or whole)", "mean_from_the_starting_surface_eV": {"RPA": -1.44, "RPA+rSE": -1.57}}, "run_times": ["r²SCAN+rVV10 relaxation of the starting surface in our DFT code, with other functionals' single points (144 atoms): 469 s on 16 vCPUs (AMD EPYC).", "r²SCAN+rVV10 relaxations of a gas in our DFT code, with other functionals' single points, 2 runs (2 to 4 atoms): 56 to 1,851 s each on 8 vCPUs (AMD EPYC).", "relaxations with the treatment undone, on the learned potential PET-MAD-S (1.6): 109 s on 16 vCPUs (AMD EPYC 9755).", "HSE06 single points in our DFT code, from r²SCAN+rVV10's states, 2 runs (144 to 148 atoms): 39 to 65 s each on one H100.", "basin hopping on the learned potentials PET-MAD-XS and PET-MAD-S (1.6), 5 runs (148 atoms): 1,993 to 2,183 s each on 16 vCPUs (AMD EPYC, Intel Xeon).", "r²SCAN+rVV10 relaxations of a coverage's candidates in our DFT code, with other functionals' single points, 4 runs (148 atoms): 593 to 2,664 s each on 16 vCPUs (AMD EPYC, AMD EPYC 9755, Intel Xeon).", "relaxations with a learned potential, and not DFT, 4 runs (148 atoms): 1 to 3 s each on one shared H100.", "r²SCAN+rVV10 relaxations of the surfaces that products leave behind, in our DFT code, with other functionals' single points (144 atoms): 858 s on 16 vCPUs (Intel Xeon 6975P-C).", "the RPA on PBEsol's orbitals, in our DFT code, 2 runs (144 to 148 atoms): 53 to 56 s each on one H100.", "the RPA on PBEsol's orbitals, in our DFT code (2 atoms): 10 s on one H200."]}